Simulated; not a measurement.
{"fragment": "CH4", "formula": "CH4", "face": "CoSi(100)", "about": "Part of a network of reactions for the thermal atomic layer deposition of CoSi on itself. The slab was cut from the crystal at rev-vdW-DF2's lattice (a = 4.419 Å), and is 7.5 Å thick, with its lowest 50% of atoms held and Co and Si outermost. In rev-vdW-DF2 it had the lowest surface energy, by only 1 to 3%, of 29 endings of 6 low-index faces that aren't polar, each in its smallest cell, at chemical potentials midway between those of the film's equilibria with its two neighbouring solids. In rev-vdW-DF2's tests of this slab with Cl, CO and an adatom, a finer k-mesh than the energies' moved an energy of adsorption by up to 0.008 eV (0.5%), a wider cell (where the site was the same) by 0.005 eV (0.3%), and more held layers by 0.01 eV (0.7%), where the percentages are of those energies' mean size. The clean slab has no moment in rev-vdW-DF2, but r²SCAN+rVV10 has a magnetic state that is 20 meV an atom lower, which isn't used.", "method": "Plane-wave PAW DFT. rev-vdW-DF2 made the structures and vibrations, from starts that learned potentials proposed, and r²SCAN+rVV10, optB88-vdW and RPBE are single points on those structures. optB88-vdW is close kin to rev-vdW-DF2, so their agreement shows little, and RPBE has no dispersion, so it binds large fragments too weakly. A star marks what is adsorbed. Each fragment is alone in its cell on a clean face, where a film that grows is crowded and rough. Energies are electronic, with no zero-point energy unless they say so. The slab is Co48Si48, with its lowest 48 atoms held, in a cell of 1.17 nm² by 25 Å, with a dipole correction. Its k-mesh is 2×2 shifted for structures and 3×3 for energies, which are extrapolated from a Gaussian smearing of 0.2 eV. Each energy had a search for lower electronic states. rev-vdW-DF2's also tested for a magnet, and the other methods have spin only where it found one. Free molecules and solids were relaxed in rev-vdW-DF2 too, in cells and meshes of their own, and each method has one cutoff for them and the slab. Atoms count as bonded within 1.22 times the sum of their covalent radii plus 0.1 Å, and hollows of different stacking aren't told apart. Wavenumbers are with the slab held still, so by the reduced mass the stretch of a bond to one of its atoms is too low, by up to about half where that atom is much the lighter.", "search": "The learned potential PET-MAD relaxed 32 starts, which were made by docking it at random sites. It then tried 16 changes to the lowest. Another learned potential relaxed 96 more starts. DFT relaxed 5 of the proposed structures.", "known_errors": ["Against 9 binding energies of H, O and small molecules on Ru, Rh and Ir, derived from measurements, the mean absolute error was 0.33 eV (29% of the mean size) in rev-vdW-DF2, 0.49 (43%) in r²SCAN+rVV10, 0.33 (29%) in optB88-vdW and 0.29 (25%) in RPBE. In rev-vdW-DF2, all of them were too strong. RPBE's error is mostly that of NH₃ and two alkanes, which it binds too weakly or not at all. In rev-vdW-DF2, 7 differences between them of over 0.2 eV (0.61 on average) were 25% off, and 100% had the right sign. So rev-vdW-DF2 missed our pass mark (0.2 eV and 25%, with differences under 50% off and 85% right in sign). Trends between faces are barely tested. No measured case had a halogen, a precursor or a large ligand, or was on Mo or a compound.", "A random 75 early fragments were searched again, about three times as hard and from another seed. In rev-vdW-DF2 that found a state over 0.1 eV lower (3% of a mean formation energy) in 6 of them, by at most 0.8 eV. The larger ones among them had had about 50 to 65 starts on PET-MAD, where later ones have 112."], "adsorption_energy_eV": {"reaction": "CH4(g) → CH4*", "rev-vdW-DF2": -0.22, "r²SCAN+rVV10": -0.3, "optB88-vdW": -0.24, "RPBE": 0.13, "range": "0.43 eV, 193% of their mean size (0.08 eV without RPBE)", "signs": "differ, but only by RPBE's"}, "desorption": {"about": "Whole, by detailed balance with an ideal gas, assuming that every collision sticks with no barrier, on 15 sites a nm². It may react sooner. The adsorbate's atoms vibrate harmonically on a rigid slab, with imaginary modes and those under 50 cm⁻¹ raised to that, which understates the entropy of what is loosely bound.", "°C": [200, 300, 400], "rev-vdW-DF2_zero_point_change_on_adsorbing_eV": 0.02, "free_energy_of_adsorption_at_10_Pa_eV": {"rev-vdW-DF2": [0.68, 0.85, 1.03], "r²SCAN+rVV10": [0.6, 0.78, 0.95], "optB88-vdW": [0.66, 0.84, 1.01]}, "log10_rate_constant_per_s": {"rev-vdW-DF2": [11.5, 11.8, 11.9], "r²SCAN+rVV10": [10.7, 11.1, 11.3], "optB88-vdW": [11.3, 11.6, 11.8], "range": [0.8, 0.7, 0.6]}, "unbound_at_this_structure_or_too_weakly_bound_for_a_rate_in": ["RPBE"]}, "in_rev-vdW-DF2": {"bonded": "no bond to the slab", "bonds_to_the_slab_Å": "none, and the nearest contact is 1.94 Å", "own_bonds_Å": {"C1–H2": 1.12, "C1–H3": 1.1, "C1–H4": 1.09, "C1–H5": 1.1}, "bader_charge_e": 0.0, "bader_charges_e": {"C1": -0.02, "H2": -0.05, "H3": 0.02, "H4": 0.02, "H5": 0.02}, "work_function_eV": {"clean": 4.79, "with_it": 4.53}, "largest_move_of_a_slab_atom_Å": 0.06, "wavenumbers_cm-1": "31 65 86 102 174 334 1205 1259 1315 1462 1485 2687 2981 3067 3081", "structure_Å": "C1 0.00 0.00 2.71; H2 -0.34 -0.71 1.91; H3 -0.77 -0.03 3.49; H4 0.11 1.02 2.33; H5 0.96 -0.37 3.09"}, "run_times": ["a search for a fragment's poses with the learned potential PET-MAD (101 atoms): 212 s on 16 vCPUs (AMD EPYC).", "relaxations with a learned potential, and not DFT (101 atoms): 10 s on one shared H100.", "rev-vdW-DF2 relaxation of a slab, 6 runs (96 to 101 atoms): 26 to 280 s each on 16 vCPUs (AMD EPYC).", "rev-vdW-DF2 single point on a slab, with a search for lower electronic states, 3 runs (96 to 101 atoms): 18 to 771 s each on 16 vCPUs (AMD EPYC).", "r²SCAN+rVV10 single point on a slab, with a search for lower electronic states, 2 runs (96 to 101 atoms): 173 to 262 s each on 16 vCPUs (AMD EPYC).", "optB88-vdW single point on a slab, with a search for lower electronic states, 2 runs (96 to 101 atoms): 42 to 67 s each on 16 vCPUs (AMD EPYC).", "RPBE single point on a slab, with a search for lower electronic states, 2 runs (96 to 101 atoms): 36 to 69 s each on 16 vCPUs (AMD EPYC).", "rev-vdW-DF2 force constants of an adsorbate by finite differences in the DFT code (101 atoms): 727 s on 16 vCPUs (AMD EPYC)."]}